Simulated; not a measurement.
{"formula": "Mg2InSn3", "space_group": "P4/mmm", "property": "Mössbauer parameters", "of": {"nucleus": "119Sn"}, "method": {"name": "r²SCAN", "program": "dft", "known_error": "In our tests its isomer shifts missed 27 measured ones by 0.12 mm/s on average, and its splittings were typically a quarter off, and too large for tin(II)."}, "notes": ["The parameters are for atoms at rest. Velocities are for the γ ray of 23.87 keV. The splitting has the sign of eQVzz, for the excited level's tabulated quadrupole moment Q of −132 mb (Stone, IAEA, INDC(NDS)-0833, 2021). A site's number counts its element's sites in the structure's order.", "The isomer shift is against CaSnO₃ or SnO₂, from the density at the nucleus by a straight line that is fitted to the measured shifts of 27 sites. How well it ranks similar crystals hasn't been tested.", "Spin–orbit coupling is left out, which can move the gradients at and beside In and Sn. In our tests it moved some heavy elements' by next to nothing, and Bi's in Bi₂Se₃ by over half.", "The remaining notes are on the crystal's structure and ground state.", "r²SCAN puts grey tin, the reference for Sn, about 0.1 eV per atom too far below white tin, the metal (against the real difference in Mehl et al., arXiv:2010.07168). So a metal's formation energy can be about 0.1 eV too high for each Sn atom, as our fit to measured intermetallics also finds, with a wide scatter. That changes its energy above the hull only where elemental Sn is a competing phase."], "values": {"sites": {"Sn1": {"isomer_shift_mm_per_s": 2.46, "quadrupole_splitting_mm_per_s": 0.78, "Vzz_1e21_V_per_m2": -9.42, "asymmetry": 0, "Vzz_axis": "along c"}, "Sn2": {"isomer_shift_mm_per_s": 2.65, "quadrupole_splitting_mm_per_s": 0.49, "Vzz_1e21_V_per_m2": -5.91, "asymmetry": 0, "Vzz_axis": "along c"}}, "mean_isomer_shift_mm_per_s": 2.59}, "structure": {"cell": {"a": 3.26, "c": 14.044}, "sites": [["Mg", "2g", 0, 0, 0.3441], ["In", "1a", 0, 0, 0], ["Sn", "1d", 0.5, 0.5, 0.5], ["Sn", "2h", 0.5, 0.5, 0.1898]], "relaxed_in": "r²SCAN", "starting_structure": "a calculated one from the Alexandria database"}, "ground_state": {"method": "r²SCAN", "program": "dft", "energy_above_hull_meV_per_atom": 121, "magnetic_order": "none"}, "notes_on_the_results": {"notes": ["At Sn1, a coarser mesh of k-points changes the quadrupole splitting by 0.05 mm/s.", "At Sn2, a coarser mesh of k-points changes the quadrupole splitting by 0.05 mm/s.", "By Löwdin's projections, Sn1's valence shell holds 1.74 s and 3.32 p electrons, of which the p orbital along the axis of Vzz holds 1.33 electrons, and the two across it 0.99 each on average; Sn2's valence shell holds 1.68 s and 2.82 p electrons, of which the p orbital along the axis of Vzz holds 1.06 electrons, and the two across it 0.88 each on average. These counts move charge from anions to cations, so they compare only between sites with like neighbours, and to about 0.03 electron. In our tests such counts followed large changes of a gradient, but not always those of about 10%. In a few test crystals an s electron was worth about +3.6 mm/s of shift, and a p electron −0.4."]}, "run_times": {"this_property": ["r²SCAN single point with electric field gradients (6 atoms, 2,592 k-points): 12 s on 16 vCPUs (AMD EPYC).", "r²SCAN single point with electric field gradients (6 atoms, 1,176 k-points): 18 s on 4 vCPUs (AMD EPYC).", "r²SCAN single point (6 atoms, 576 k-points): 13 s on 4 vCPUs (AMD EPYC).", "Together these used 5.3 vCPU-minutes."]}}